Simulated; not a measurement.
{"material": "amorphous C₄₆H₃₂Si₂₂ at 2.333 g/cm³", "nominal_atomic_percent": {"C": 46.0, "H": 32.0, "Si": 22.0}, "how_its_cells_were_made": "Learned potentials (NEPs) cooled 6 melts of about 130 atoms (starting temperature 3700 to 4000 K) at 8.1 to 8.8 K/ps, at the stated density. Of several coolings of each, the amorphous one of lowest energy was annealed by the learned potential PET-MAD. The amorphous ones were 6 from the NEP fitted to PBEsol. VASP, in r²SCAN+rVV10 without spin, then relaxed each glass's atoms at 0 K. Springs hindered gas molecules from forming while it was hot. The density is an input. So fast a quench leaves far more dangling bonds than a real film has, and the composition may really crystallise or unmix.", "cell": "Number 4 of 6. One cell's values scatter about the glass's.", "atoms_in_the_cell": {"C": 60, "H": 42, "Si": 28}, "structure": {"method": "A learned potential's quench, last relaxed in r²SCAN+rVV10 by our DFT code.", "cubic_cell_side_angstrom": 10.332, "positions_angstrom": {"C": [[9.33, 9.94, 9.54], [2.94, 4.04, 3.19], [4.62, 7.35, 3.43], [7.94, 9.2, 9.29], [1.78, 3.23, 9.34], [9.11, 3.71, 4.15], [3.52, 9.89, 2.79], [7.64, 8.12, 0.07], [7.53, 10.01, 6.69], [1.91, 9.46, 5.42], [9.37, 5.18, 3.89], [4.88, 0.38, 8.13], [5.51, 6.95, 6.87], [5.7, 4.36, 7.3], [3.3, 7.08, 3.62], [2.73, 2.02, 5.67], [2.69, 0.33, 0.3], [0.32, 5.14, 6.08], [1.89, 3.12, 6.32], [2.86, 6.5, 4.9], [6.0, 0.1, 0.99], [2.49, 7.2, 8.36], [8.42, 4.35, 1.97], [7.8, 5.63, 7.0], [0.77, 3.05, 2.81], [5.04, 7.92, 2.14], [5.93, 1.71, 3.82], [10.14, 5.96, 9.29], [8.66, 0.74, 6.56], [2.65, 8.0, 1.29], [4.3, 1.47, 8.75], [0.63, 9.58, 2.55], [0.04, 8.81, 10.02], [2.51, 1.67, 4.17], [0.14, 3.08, 4.28], [4.1, 9.85, 7.18], [4.99, 5.5, 6.62], [3.45, 5.35, 0.52], [0.96, 3.85, 5.4], [4.8, 8.07, 9.53], [3.86, 8.83, 1.73], [0.59, 4.42, 1.94], [9.62, 5.22, 2.36], [0.1, 5.84, 4.7], [6.94, 6.88, 7.59], [7.47, 9.02, 3.34], [6.26, 5.27, 9.92], [7.07, 4.25, 6.69], [10.23, 7.33, 4.57], [9.38, 0.91, 0.07], [1.29, 0.82, 7.92], [8.31, 3.41, 2.93], [5.49, 4.39, 8.82], [9.98, 8.45, 7.31], [9.58, 6.7, 1.92], [2.26, 2.66, 2.99], [2.26, 7.1, 2.52], [9.52, 3.25, 7.94], [7.17, 1.89, 8.7], [5.86, 3.06, 0.9]], "H": [[8.41, 5.7, 4.03], [5.58, 5.33, 2.34], [5.32, 7.16, 4.24], [5.83, 2.75, 4.16], [3.68, 6.45, 5.57], [7.52, 8.05, 3.84], [8.1, 6.0, 6.02], [3.95, 5.4, 6.92], [8.66, 7.08, 2.38], [9.15, 7.55, 4.64], [4.68, 9.79, 6.24], [5.05, 7.1, 1.41], [8.55, 3.54, 5.06], [6.95, 1.39, 4.05], [2.6, 3.87, 6.71], [5.65, 7.44, 5.9], [6.87, 9.96, 5.82], [6.72, 9.59, 3.88], [6.75, 0.49, 0.3], [2.12, 7.12, 5.43], [9.11, 0.74, 5.56], [0.06, 2.02, 4.56], [4.44, 4.68, 8.88], [7.69, 2.54, 2.83], [3.99, 4.05, 3.48], [5.28, 1.1, 4.44], [8.78, 0.81, 1.0], [3.78, 2.32, 5.76], [5.13, 3.46, 6.98], [6.88, 4.24, 5.61], [3.56, 1.39, 3.99], [3.17, 4.57, 10.16], [2.41, 6.18, 7.96], [0.08, 1.04, 0.43], [2.78, 8.8, 5.27], [4.35, 9.99, 3.49], [2.57, 3.88, 8.93], [1.21, 5.62, 6.52], [8.43, 9.53, 3.45], [0.21, 2.26, 2.3], [5.03, 5.28, 5.54], [10.01, 10.11, 2.54]], "Si": [[5.47, 1.63, 1.96], [0.88, 2.65, 7.79], [0.67, 7.59, 8.68], [3.31, 7.05, 10.11], [5.64, 2.61, 9.42], [2.29, 5.25, 1.94], [2.51, 0.37, 6.62], [1.4, 9.37, 0.84], [8.01, 2.53, 7.21], [1.96, 10.2, 3.71], [2.47, 1.48, 9.26], [5.15, 4.78, 1.04], [10.01, 10.31, 7.82], [0.55, 8.39, 5.82], [7.46, 4.03, 0.44], [6.44, 7.04, 9.46], [0.51, 7.72, 2.88], [6.76, 0.18, 8.34], [1.88, 5.03, 4.41], [8.86, 2.63, 9.64], [9.33, 7.25, 0.19], [9.49, 5.1, 7.69], [6.69, 8.83, 1.65], [4.15, 8.05, 7.82], [3.22, 1.3, 1.85], [0.36, 4.09, 10.32], [4.43, 9.68, 0.21], [8.09, 8.41, 7.52]]}}, "density": {"method": "It's an input.", "g_per_cm3": 2.33}, "pressure": {"method": "The static pressure at that density, in r²SCAN+rVV10 by our DFT code.", "known_error": "It was within 1.5 GPa of VASP's in 19 films. It depends on the quench, and isn't a prediction of a deposited film's stress.", "gpa": 3.4}, "thermal_conductivity": {"method": "Calculated by the harmonic theory of Allen and Feldman, in r²SCAN+rVV10 without spin, by our plane-wave PAW DFT code. That relaxed the cell's atoms again at its volume, to 0.003 eV/Å, and found its force constants by perturbation theory, at 500 eV and the k-point (¼, ¼, ¼). They were interpolated to 4×4×4 wavevectors, with the long-ranged forces of the Born charges. A mode's diffusivity sums its couplings to the others by the heat flux, and we gave that sum's delta function a Gaussian's standard deviation of 2 meV, which is four spacings of the lower half of the modes. The modes have Bose–Einstein statistics, and the structure is frozen at every temperature. Anharmonicity, the long free paths of sound waves, any electrons' heat and a film's interfaces are left out.", "known_error": "It failed its check, and can read far too low. For 17 films of silicon nitride, silicon and carbon at room temperature, it gave a median 0.7 of the measured value, and 0.4 to 1.0 for eight in ten. It told them apart no better than one constant does. Hydrogenated silicon came out at a third of the measured value, and a bulk diamond-like carbon at under a tenth. Three carbon films read 0.8 to 1.5 at room temperature, and 0.4 to 0.9 at 100 K.", "cautions": ["Some of these results are doubtful; see the notes after them."], "at_300_k_w_per_m_k": 0.885, "along_x_y_and_z_at_300_k_w_per_m_k": [0.893, 1.06, 0.697], "by_temperature_w_per_m_k": {"100 K": 0.358, "150 K": 0.554, "200 K": 0.7, "250 K": 0.806, "300 K": 0.885, "400 K": 0.987, "500 K": 1.05, "600 K": 1.09}, "notes_on_the_results": {"cautions": ["In this cell, halving or doubling the Gaussian changes the value at 100 K by 19%."]}}, "dielectric_response": {"method": "Perturbation theory in r²SCAN+rVV10 by our DFT code, on a shifted 2×2×2 mesh, with the ions' part from the harmonic modes at Γ. One soft mode can dominate that part in a cell.", "known_error": "These weren't checked against measurements, and defect levels in a quenched cell's gap can inflate them. In 16 cells the electronic constant was a median 7% above that of a method in VASP, and the static one 11%.", "electronic_dielectric_constant": 5.73, "static_dielectric_constant": 7.48, "mean_born_charges_e": {"C": -1.05, "H": -0.03, "Si": 2.31}}, "run_times": ["r²SCAN+rVV10 relaxation, perturbation theory with a field and Allen–Feldman sums in our DFT code (130 atoms): 794 s on 16 vCPUs (AMD EPYC)."]}